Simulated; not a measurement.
{"formula": "LaAcRh4", "space_group": "F-43m", "property": "orbital make-up of the electronic states", "method": {"name": "r²SCAN, with Löwdin's projections of the states", "program": "our DFT code", "known_error": "In our tests on 61 crystals, our DFT code and VASP agreed within 0.05 eV on a centre and 1 point on a share nine times in ten, but another choice of orbitals often changes a share by 10 to 60% of itself, and typically moves a centre by 0.1 eV, or by 0.3 for an early metal's d and 0.7 for a metal's p."}, "notes": ["Our DFT code projects the states on free atoms' orbitals, made orthogonal by Löwdin's method, and our own script averages over energy, so counts and shares are approximate.", "A shell's centre is the mean energy of the middle 80% of its filled states, over all its element's atoms, and its marks are the means around their 10% and 90% points. Its count includes its share of the bonds, so a formally empty shell has one too.", "Energies are from the Fermi level, and states are counted down to −12 eV, or −17 for La 5d and Ac 6d. A shell may have gaps between its marks, so its centre is a mean and needn't be a level. Weight in a distant band can pull a mark far out, and the centre too.", "Densities of states are of both spins, and are converged to about 5%, except beside narrow peaks and in dips. Those at the Fermi level are averaged over about 0.1 eV, so beside a steep edge they take in its tail.", "The rest of the states lies in shells that aren't named, such as most elements' outer s, or in no orbital, as between the atoms. Most metals' empty p shells aren't projected on, so their neighbours' counts and shares take in part of that weight.", "The d shells of La and Ac are wide enough to take in part of the neighbours' states, so their weight in the filled states and at the Fermi level can be too high.", "The f shell of La is empty in the free atom, so its count is mixed in from other states, and its weight in the filled states and at the Fermi level depends much on the projection.", "The f shell of Ac is empty in the free atom, so its count is mixed in from other states, and its weight in the filled states and at the Fermi level depends much on the projection.", "The values leave out spin–orbit coupling."], "values": {"filled_shells": {"La 5d": {"electrons_per_atom": 2.2, "centre_eV": -2.65, "lower_mark_eV": -6.2, "upper_mark_eV": -0.8}, "La 4f": {"electrons_per_atom": 0.2, "centre_eV": -1.75, "lower_mark_eV": -3.5, "upper_mark_eV": -0.5}, "Ac 6d": {"electrons_per_atom": 2.2, "centre_eV": -2.65, "lower_mark_eV": -4.3, "upper_mark_eV": -0.9}, "Ac 5f": {"electrons_per_atom": 0.5, "centre_eV": -2.08, "lower_mark_eV": -3.8, "upper_mark_eV": -0.7}, "Rh 4d": {"electrons_per_atom": 8.2, "centre_eV": -2.25, "lower_mark_eV": -3.9, "upper_mark_eV": -0.7}}, "states_at_the_fermi_level_per_eV_per_atom": 0.41, "mean_states_per_eV_per_atom_in_ranges_from_the_fermi_level": {"−1.5 to 0 eV": 1.44, "−0.3 to 0 eV": 0.49, "0 to 0.3 eV": 0.43, "0 to 1.5 eV": 0.54}, "shares_at_the_fermi_level_percent": {"Rh 4d": 73, "La 5d": 8, "Ac 6d": 8, "Ac 5f": 2, "La 4f": 1, "the rest": 8}, "states_at_the_fermi_level_per_eV_per_atom_of_its_element": {"La 5d": 0.2, "La 4f": 0.032, "Ac 6d": 0.19, "Ac 5f": 0.053, "Rh 4d": 0.45}}, "structure": {"cell": {"a": 7.726}, "sites": [["La", "4a", 0, 0, 0], ["Ac", "4c", 0.25, 0.25, 0.25], ["Rh", "16e", 0.6254, 0.6254, 0.6254]], "relaxed_in": "r²SCAN", "starting_structure": "a calculated one from the Open Quantum Materials Database"}, "ground_state": {"method": "r²SCAN", "program": "our DFT code", "energy_above_hull_meV_per_atom": 0, "magnetic_order": "none"}, "notes_on_the_results": {"notes": ["Within 1.5 eV of the Fermi level the density of states, per eV and atom and averaged over about 0.1 eV, is highest (3.30) at −0.95 eV. It stays above half of that from −1.23 to −0.78 eV. Within 1.5 eV of the Fermi level it is lowest (0.27) at +1.25 eV."]}, "run_times": {"this_property": ["Our DFT code, r²SCAN single point with density of states (6 atoms, 8×8×8 k-mesh, 15×15×15 k-mesh for the density of states): 50 s on 4 vCPUs (Intel Xeon)."]}}